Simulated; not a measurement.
{"formula": "MgHg", "space_group": "Pm-3m", "property": "orbital make-up of the electronic states", "method": {"name": "r²SCAN, with Löwdin's projections of the states", "program": "our DFT code", "known_error": "In our tests on 61 crystals, our DFT code and VASP agreed within 0.05 eV on a centre and 1 point on a share nine times in ten, but another choice of orbitals often changes a share by 10 to 60% of itself, and typically moves a centre by 0.1 eV, or by 0.3 for an early metal's d and 0.7 for a metal's p."}, "notes": ["Our DFT code projects the states on free atoms' orbitals, made orthogonal by Löwdin's method, and our own script averages over energy, so counts and shares are approximate.", "A shell's centre is the mean energy of the middle 80% of its filled states, over all its element's atoms, and its marks are the means around their 10% and 90% points. Its count includes its share of the bonds, so a formally empty shell has one too.", "Energies are from the Fermi level, and states are counted down to −17 eV. A shell may have gaps between its marks, so its centre is a mean and needn't be a level. Weight in a distant band can pull a mark far out, and the centre too.", "Densities of states are of both spins, and are converged to about 5%, except beside narrow peaks and in dips. Those at the Fermi level are averaged over about 0.1 eV, so beside a steep edge they take in its tail.", "These states are calculated without spin–orbit coupling, which would split Hg 5d."], "caution": "Some of these results are doubtful; see the notes after them.", "structure": {"cell": {"a": 3.451}, "sites": [["Mg", "1a", 0, 0, 0], ["Hg", "1b", 0.5, 0.5, 0.5]], "relaxed_in": "r²SCAN", "starting_structure": "a measured one from the Crystallography Open Database"}, "values": {"filled_shells": {"Hg 5d": {"electrons_per_atom": 9.9, "centre_eV": -8.02, "lower_mark_eV": -8.5, "upper_mark_eV": -7.5}}, "states_at_the_fermi_level_per_eV_per_atom": 0.31, "mean_states_per_eV_per_atom_in_ranges_from_the_fermi_level": {"−1.5 to 0 eV": 0.3, "−0.3 to 0 eV": 0.31, "0 to 0.3 eV": 0.31, "0 to 1.5 eV": 0.3}, "shares_at_the_fermi_level_percent": {"Hg 5d": 2, "the rest": 98}, "states_at_the_fermi_level_per_eV_per_atom_of_its_element": {"Hg 5d": 0.01}}, "ground_state": {"method": "r²SCAN", "program": "our DFT code", "energy_above_hull_meV_per_atom": 0, "magnetic_order": "none"}, "notes_on_the_results": {"notes": ["Within 1.5 eV of the Fermi level the density of states, per eV and atom and averaged over about 0.1 eV, is highest (0.33) at +0.70 eV. Within 1.5 eV of the Fermi level it is lowest (0.28) at +1.35 eV.", "The rest of the states lies in shells that aren't named, such as most elements' outer s, or in no orbital, as between the atoms. At the Fermi level it is so large that the named shells are a poor description. Most metals' empty p shells aren't projected on, so their neighbours' counts and shares take in part of that weight."]}, "run_times": {"this_property": ["Our DFT code, r²SCAN single point with density of states (2 atoms, 10×10×10 k-mesh, 19×19×19 k-mesh for the density of states): 5 s on 4 vCPUs (AMD EPYC)."]}}